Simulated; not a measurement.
{"formula": "SnSiF6", "space_group": "Fm-3m", "property": "Seebeck coefficient against doping and temperature", "of": {"carriers": "holes"}, "method": {"name": "Boltzmann equation at a constant relaxation time, on HSE06's bands with spin–orbit coupling, as our own script fitted them to its levels and r²SCAN's", "program": "The DFT code and BoltzTraP2 26.3.1", "known_error": "In our only tests with gaps over 1 eV in r²SCAN, on three oxides and TiCoSb, whose gaps reach 2.2 eV, it fell short of all 14 measured coefficients, typically by a third."}, "notes": ["BoltzTraP2 interpolated the bands from 81 k-points that symmetry leaves distinct, and misses further points near the edges by about 1 meV.", "Each mass is that of one parabolic band with as many holes and the same conductivity or Seebeck coefficient.", "While one sign of carrier conducts, the coefficient depends on how the relaxation time changes with energy, and not on its length. The second set of values has scattering in proportion to the density of states, which in doped crystals missed measurements by more, nearly always falling short, and sometimes had the wrong sign.", "Doping only moves the Fermi level in the static crystal's bands, which is crude at 10²¹ per cm³. Phonon drag and polarons are left out, and whether the crystal can be so doped or so heated isn't calculated.", "The remaining notes are on the crystal's structure and ground state.", "The gap of a halide in r²SCAN is typically 25 to 35% too narrow, by our tests."], "caution": "Some of these results are doubtful; see the notes after them.", "values": {"net_doping_per_cm3": [1e+18, 1e+19, 1e+20, 1e+21], "seebeck_coefficient_microvolt_per_K": {"300 K": [766, 567, 369, 168], "600 K": [807, 609, 410, 208], "900 K": [827, 628, 430, 228]}, "seebeck_coefficient_with_scattering_by_density_of_states_microvolt_per_K": {"300 K": [774, 575, 378, 183], "600 K": [829, 631, 432, 232], "900 K": [861, 663, 465, 265]}, "conductivity_over_relaxation_time_1e18_per_ohm_m_s": {"300 K": [0.011, 0.11, 1.1, 11], "600 K": [0.01, 0.1, 1.0, 10], "900 K": [0.0096, 0.096, 0.96, 9.4]}, "fermi_level_below_the_valence_band_top_eV": {"300 K": [-0.18, -0.12, -0.06, 0.02], "600 K": [-0.39, -0.27, -0.15, -0.02], "900 K": [-0.61, -0.43, -0.25, -0.06]}, "conductivity_mass_in_electron_masses": {"300 K": [2.6, 2.6, 2.6, 2.7], "600 K": [2.8, 2.8, 2.8, 2.8], "900 K": [2.9, 2.9, 2.9, 3.0]}, "seebeck_mass_in_electron_masses": {"300 K": [8.2, 8.2, 8.1, 7.2], "600 K": [5.7, 5.7, 5.6, 5.2], "900 K": [4.4, 4.4, 4.4, 4.1]}, "highest_power_factor_over_relaxation_time_1e10_W_per_m_K2_s": {"300 K": 30, "600 K": 43, "900 K": 49}, "doping_at_that_power_factor_per_cm3": {"300 K": 9e+20, "600 K": 1e+21, "900 K": 1e+21}, "seebeck_coefficient_at_that_power_factor_microvolt_per_K": {"300 K": 181, "600 K": 208, "900 K": 228}, "gap_of_these_bands_eV": 6.07}, "structure": {"cell": {"a": 8.188}, "sites": [["Sn", "4a", 0, 0, 0], ["Si", "4b", 0.5, 0.5, 0.5], ["F", "24e", 0.293, 0, 0]], "relaxed_in": "r²SCAN", "starting_structure": "a calculated one from the Alexandria database"}, "ground_state": {"method": "r²SCAN", "program": "dft", "energy_above_hull_meV_per_atom": 58, "magnetic_order": "none"}, "notes_on_the_results": {"notes": ["The bands are r²SCAN's, corrected by a fit to HSE06's own levels at 42 k-points. Near the edges the fit misses a point that is left out of it by about 1 meV, on average.", "The bands have a gap of 6.07 eV, against a gap of 5.26 eV in r²SCAN with spin–orbit coupling.", "Within 0.3 eV of their top, the valence bands have maxima at W (6 valleys). Valleys with a barrier of under 15 meV between them count as one.", "The highest power factor is sought among the dopings of 10¹⁷ to 10²¹ per cm³ that give the coefficient the carriers' own sign, and leave the Fermi level within 0.5 eV of the gap. At 600 and 900 K it is still rising at one of those limits.", "The remaining notes are on the crystal's structure and ground state.", "The crystal lies 58 meV per atom above another structure of this formula, one built by analogy with a form of SnGeF₆, in space group C2/c."]}, "run_times": {"this_property": ["r²SCAN+SOC single point with band energies, 2 runs (8 atoms, 4×4×4 k-mesh): 12 s (bands at 8 k-points) and 20 s (bands at 20 k-points) on 4 vCPUs (Intel Xeon).", "r²SCAN+SOC single point with band energies (8 atoms, 4×4×4 k-mesh, bands at 101 k-points): 22 s on 16 vCPUs (Intel Xeon).", "Gaussian-process model of a hybrid's correction to the bands, 3 runs: 1 s each on 4 vCPUs (AMD EPYC), summing to 3 s.", "HSE06+SOC single point with band energies, 2 runs (8 atoms, 4×4×4 k-mesh, light settings): 63 s (bands at 15 k-points) and 68 s (bands at 19 k-points) on 16 vCPUs (Intel Xeon).", "BoltzTraP2, band interpolation and Boltzmann transport (8 atoms, 3 bands, 81 irreducible k-points): 2 s on 4 vCPUs (AMD EPYC).", "BoltzTraP2, band interpolation and search for valleys (8 atoms, 3 bands, 81 irreducible k-points): 1 s on 4 vCPUs (AMD EPYC).", "Together these used 43 vCPU-minutes."]}}